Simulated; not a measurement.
{"formula": "CuP2", "space_group": "P2_1/c", "property": "relaxed structure and ground state", "method": {"name": "PBE", "program": "dft", "in_general": "The crystal is relaxed with density functional theory in a plane-wave PAW code, using PBE, a GGA functional, with spin. DFT starts from a learned potential's guess (PET-MAD or PET-OMat) where that lies near the starting structure, and from the starting structure too where the guess goes far. A few collinear magnetic orders are tried wherever a moment survives, and the relaxation keeps the starting symmetry unless such an order lowers it. All this is at 0 K, for perfectly ordered crystals, without zero-point energy, spin–orbit coupling, a Hubbard U or long-range dispersion forces."}, "values": {"volume_Å3_per_atom": 16.3, "density_g_per_cm3": 4.26, "formation_energy_eV_per_atom": -0.141, "band_gap_eV": 0.8, "least_direct_gap_eV": 0.85, "magnetic_order": "none"}, "structure": {"cell": {"a": 5.811, "b": 4.831, "c": 7.549, "beta": 112.6}, "sites": [["Cu", "4e", 0.1474, 0.0372, 0.4197], ["P", "4e", 0.245, 0.7223, 0.699], ["P", "4e", 0.4066, 0.116, 0.0805]], "relaxed_in": "PBE", "starting_structure": "a measured one from the Crystallography Open Database", "before_relaxation": {"space_group": "P2_1/c", "cell": {"a": 5.802, "b": 4.807, "c": 7.525, "beta": 112.68}, "sites": [["Cu", "4e", 0.1435, 0.0395, 0.4158], ["P", "4e", 0.2493, 0.7212, 0.6989], ["P", "4e", 0.4066, 0.1147, 0.0805]]}}, "measured": ["Measured at an unlisted temperature: a = 5.802 Å, b = 4.807 Å, c = 7.525 Å and β = 112.68° (Acta Chemica Scandinavica 19, 229, 1965; COD 1541349). The relaxed volume is 1.0% larger. In the measured cell, the relaxed fractional coordinates put every atom within 0.04 Å of its measured place."], "notes_on_the_results": {"notes": ["Relaxed CuP₂: space group P2_1/c, 12 atoms in the primitive cell, 16.30 Å³ per atom, 4.26 g/cm³", "Neighbours: Cu has 4 P at 2.27 to 2.48 Å and 1 Cu at 2.48 Å [CuP₄, with angles of 96 to 119°]. P1 has 2 P at 2.21 and 2.24 Å and 3 Cu (1 at 2.32, 1 at 2.40 and 1 at 2.48 Å). P2 has 3 P (1 at 2.21, 1 at 2.22 and 1 at 2.24 Å) and 1 Cu at 2.27 Å.", "Formation energy: −0.141 eV per atom, from fcc Cu (space group Fm-3m) and black P (space group Cmce; measured enthalpies start from red P or else from white P, which lies higher).", "Magnetism: no moments survive from a start with parallel spins.", "Band gap (PBE): 0.80 eV, indirect, from a point near k = (0, 0.33, 0) to a point near k = (0.08, 0, 0.19). The least direct gap is 0.85 eV, at a point near k = (0.01, 0, 0.19). Here k is in the reciprocal axes of the conventional cell."]}, "run_times": {"this_calculation": ["PBE single point, 2 runs (12 atoms): 7 s (48 k-points, spin-polarised) and 11 s (200 k-points) on 4 vCPUs (AMD EPYC).", "PBE relaxation (12 atoms, 48 k-points, 6 steps): 7 s on 4 vCPUs (AMD EPYC).", "PBE single point with band energies (12 atoms, 120 k-points, bands at 200 k-points): 6 s on 16 vCPUs (AMD EPYC).", "PBE single point with band energies, 2 runs (12 atoms, 120 k-points): 8 s (bands at 15 k-points) and 11 s (bands at 41 k-points) on 4 vCPUs (AMD EPYC).", "Together these used 4.5 vCPU-minutes."]}}